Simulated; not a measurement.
{"formula": "Nb3Ga2", "space_group": "P4/mbm", "property": "surface energy and work function", "of": {"face": "(1 1 0)", "termination": "half a plane of Nb2Ga2, with Ga at 1.22 Å beneath it as cut"}, "method": {"name": "r²SCAN on a slab", "program": "dft", "known_error": "In our r²SCAN tests, work functions were 0.2 eV too low on average and up to 0.7 (37 faces of 16 crystals), and five elements' mean surface energies within 21% of measurement; compounds' are untested."}, "notes": ["The surface stress is rough: in our test on one face of a metal, it went from 0.8 to 1.9 N/m with the mesh and the thickness.", "The cut leaves half of one plane on each side, and a face that ends in a whole plane can have very different values.", "The cut breaks 29.2 Nb–Ga (2.73 to 2.74 Å), 17.5 Nb–Nb (3.09 to 3.43 Å) and 5.8 Ga–Ga (2.45 Å) bonds per nm², for the two new faces together.", "The slab is bare and stoichiometric. A learned potential (PET-OMat) chose its cut and starting positions, from which r²SCAN relaxed it. A reconstruction may have been missed, and no other thickness was tried."], "values": {"surface_energy_J_per_m2": 2.65, "work_function_eV": 4.31, "tensile_surface_stress_averaged_over_directions_N_per_m": 2.3, "outer_atoms_move_out_from_slab_middle_A": {"Nb": -0.41, "Ga": -0.1}}, "structure": {"cell": {"a": 6.904, "c": 3.511}, "sites": [["Nb", "2a", 0, 0, 0], ["Nb", "4h", 0.1758, 0.6758, 0.5], ["Ga", "4g", 0.3746, 0.8746, 0]], "relaxed_in": "r²SCAN", "starting_structure": "a measured one from the Crystallography Open Database", "slab": {"atoms": 30, "thickness_A": 14.6, "surface_cell": {"a": 3.51, "b": 9.76, "gamma": 90.0}}}, "ground_state": {"method": "r²SCAN", "program": "dft", "energy_above_hull_meV_per_atom": 0, "magnetic_order": "none"}, "notes_on_the_results": {"notes": ["Another cut of this face gives 2.59 J/m², as the mean of its two sides."]}, "run_times": {"this_property": ["The learned potential PET-OMat, first guess at the structure, which DFT may not use (10 atoms): 9 s on 4 vCPUs (AMD EPYC).", "The learned potential PET-OMat, screening and relaxations of candidate slabs, 3 runs (at most 112 atoms): from 26 s (1 face) to 3.9 min (11 faces) on 16 vCPUs, summing to 5.3 min.", "r²SCAN relaxation in a fixed cell, 6 runs (cell with vacuum): from 41 s (40 atoms, 33 k-points, 6 steps) to 5.4 min (100 atoms, 12 k-points, 7 steps) on 16 vCPUs (AMD EPYC), summing to 11 min.", "r²SCAN single point, 11 runs: from 18 s (10 atoms, 1,280 k-points) to 3.2 min (100 atoms, 24 k-points, cell with vacuum) on 16 vCPUs (AMD EPYC), summing to 12 min.", "Together these used 7.5 vCPU-hours.", "These runs were for 6 cuts of its faces together."]}}